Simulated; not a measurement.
{"formula": "Ba4La3YTe8", "space_group": "R-3m", "property": "Bader charges", "method": {"name": "r²SCAN+rVV10, with Bader's analysis of the density", "program": "our DFT code", "known_error": "In our tests on over 100 crystals, our DFT code's and VASP's mean charges of an element differed by 0.01 e in the median, and by about 0.3 e at most, in perchlorates, where our DFT code's match a calculation with all the electrons."}, "notes": ["A Bader charge is not an oxidation state: in a salt it's usually smaller, and in an alloy it also counts how the atoms share the space.", "Our own script averages the atoms' charges, and gives any maximum of the density on a bond between two like atoms of a non-metal or metalloid to those atoms.", "Electrons between the atoms, as in an electride, count as an atom's unless the density has a maximum there.", "The values leave out spin–orbit coupling."], "structure": {"cell": {"a": 9.325, "c": 23.56}, "sites": [["Ba", "3a", 0, 0, 0], ["Ba", "9e", 0.5, 0, 0], ["La", "9d", 0.5, 0, 0.5], ["Y", "3b", 0, 0, 0.5], ["Te", "6c", 0, 0, 0.2437], ["Te", "18h", 0.1623, 0.8377, 0.5751]], "relaxed_in": "r²SCAN+rVV10", "starting_structure": "a calculated one from the Alexandria database"}, "values": {"mean_charges_e": {"Ba": 1.28, "La": 1.59, "Y": 1.76, "Te": -1.46}, "mean_basin_volumes_Å3": {"Ba": 29.3, "La": 25.0, "Y": 18.2, "Te": 47.6}}, "ground_state": {"method": "r²SCAN+rVV10", "program": "our DFT code", "energy_above_hull_meV_per_atom": 32, "magnetic_order": "none"}, "run_times": {"this_property": ["Our DFT code, r²SCAN+rVV10 single point with Bader charges (16 atoms, 7×7×7 k-mesh): 20 s on 16 vCPUs (AMD EPYC)."]}}